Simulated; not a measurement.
{"formula": "HfTaFe2", "space_group": "Fm-3m", "property": "Bader charges", "method": {"name": "r²SCAN, with Bader's analysis of the density", "program": "our DFT code", "known_error": "In our tests on over 100 crystals, our DFT code's and VASP's mean charges of an element differed by 0.01 e in the median, and by about 0.3 e at most, in perchlorates, where our DFT code's match a calculation with all the electrons."}, "notes": ["A Bader charge is not an oxidation state: in a salt it's usually smaller, and in an alloy it also counts how the atoms share the space.", "Our own script averages the atoms' charges, and gives any maximum of the density on a bond between two like atoms of a non-metal or metalloid to those atoms.", "Electrons between the atoms, as in an electride, count as an atom's unless the density has a maximum there.", "The values leave out spin–orbit coupling.", "The remaining notes are on the crystal's structure and ground state.", "r²SCAN puts the magnetic metals Cr, Fe and Co too low in energy beside many of their compounds, so one that has been made can seem unstable, most of all where that element is among its competing phases.", "r²SCAN can give a metal moments that are too large, or that the real one lacks, and can choose the wrong order."], "caution": "The crystal's structure or ground state is in some doubt; see the notes after the results.", "structure": {"cell": {"a": 6.197}, "sites": [["Hf", "4a", 0, 0, 0], ["Ta", "4b", 0.5, 0.5, 0.5], ["Fe", "8c", 0.25, 0.25, 0.25]], "relaxed_in": "r²SCAN", "starting_structure": "a calculated one from the Alexandria database"}, "values": {"mean_charges_e": {"Hf": 1.36, "Ta": 0.64, "Fe": -1.0}, "mean_basin_volumes_Å3": {"Hf": 13.1, "Ta": 15.9, "Fe": 15.3}}, "ground_state": {"method": "r²SCAN", "program": "our DFT code", "energy_above_hull_meV_per_atom": 114, "magnetic_order": "antiferromagnetic"}, "notes_on_the_results": {"notes": ["The remaining notes are on the crystal's structure and ground state.", "In its magnetic order, a distortion strains the crystal by up to 1.5%, which is averaged out in the structure that is given."]}, "run_times": {"this_property": ["Our DFT code, r²SCAN single point with Bader charges (8 atoms, 2,048 k-points, spin-polarised): 66 s on 16 vCPUs (AMD EPYC)."]}}